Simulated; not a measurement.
{"formula": "AlAsO4", "space_group": "P3_121", "property": "point defect", "of": {"defect": "Si on As's site"}, "method": {"name": "r²SCAN supercell at one k-point, searched from several starting structures in PBEsol, corrected for its size, and set against HSE06's band edges", "program": "VASP 6.6.1, with our DFT code for the band edges and the permittivity, and pydefect 0.10.1 for the correction", "known_error": "Twenty-four acceptors' levels were 0.26 eV from measured ones on average, and mostly too deep, and localised holes were up to 0.8 eV too deep; formation energies were 0.5 eV off for Schottky and Frenkel pairs, nearly all in halides, and a like calculation of neutral oxygen vacancies was 0.8 eV off."}, "notes": ["Charges from +3 to −1 were calculated, in a supercell of 72 atoms whose images lie 10.1 Å apart. There, at one k-point, VASP relaxed 13 defect structures with PBEsol, and then, with r²SCAN, the best at each charge that the defect held. A relaxation stops, often at its first step in the second functional, once it is predicted to gain under 4 meV more in the first or 8 meV in the second, and that gain is counted. One that runs out of steps may have up to 50 meV left. The size correction (after Kumagai and Oba) uses a static permittivity of 4.9 to 5.0 by axis.", "The remaining notes are on the crystal's structure and ground state.", "The gap in r²SCAN is typically 20 to 30% too narrow, by our tests."], "caution": "Some of these results are doubtful; see the notes after them.", "structure": {"cell": {"a": 5.035, "c": 11.265}, "sites": [["Al", "3a", 0.4576, 0, "1/3"], ["As", "3b", 0.4557, 0, "5/6"], ["O", "6c", 0.1087, 0.7019, 0.2809], ["O", "6c", 0.1178, 0.7138, 0.7866]], "relaxed_in": "r²SCAN", "starting_structure": "a measured one from the Crystallography Open Database"}, "values": {"host_band_gap_eV": 6.28, "stable_charges": [0, -1], "further_charges_may_be_stable": true, "transition_levels": [{"charges": "0/-1", "above_valence_band_eV": 2.84, "below_conduction_band_eV": 3.44, "kind": "hole localised at the defect"}], "formation_energy_with_fermi_level_at_valence_band_top_eV": {"0": 1.57, "-1": 4.41}, "formation_energy_with_fermi_level_in_mid_gap_eV": 1.27, "growth_for_these_energies": {"favours_the_defect": "most", "chemical_potentials_from_elements_at_0_K_eV": {"Si": -6.86, "As": -2.0}, "in_equilibrium_with": ["O₂ gas at 1000 K and 1 bar", "solid SiO₂ from the Materials Project", "solid Al₂SiO₅ from the Materials Project"]}, "unpaired_electrons": {"0": 1, "-1": 0}, "capture_of_a_carrier": {"charge_before": 0, "captures": "electron", "zero_phonon_line_eV": 3.44, "relaxation_energy_eV": 1.18, "mean_phonon_energy_meV": 85, "huang_rhys_factor": 13.9, "classical_barrier_to_nonradiative_capture_eV": 1.09, "emission_peak_if_radiative_eV": 2.26, "emission_width_at_300_K_eV": 0.77}}, "ground_state": {"method": "r²SCAN", "program": "our DFT code", "energy_above_hull_meV_per_atom": 0, "magnetic_order": "none"}, "notes_on_the_results": {"notes": ["Aligned by the mean electrostatic potential, HSE06's valence-band top lies 0.87 eV below r²SCAN's, and its conduction-band bottom 0.40 eV above r²SCAN's, whose gap is 5.01 eV with the supercell's settings. Unless it is said below, a deep level stays put while those edges move, so its depth changes by that edge's shift.", "At the level (0/−1) the hole is localised on a single O (one with 1 Al and 1 Si neighbours). Its energy is taken from the orbital that it empties, in the distorted cell with that orbital filled, since r²SCAN would spread it out, and moves with the valence-band top from r²SCAN to HSE06. It isn't known whether the defect can turn positive, since no starting structure put a second hole into the first one's distortion.", "At a charge of −1, it has 4 O at 1.62 Å, where As had 4 O at 1.67 Å. At a charge of 0 the defect has the localised hole. 74% of its orbital is on one O, with 15% on another O nearby. The first O's bond to Si, of 1.62 Å, lengthens by 0.09 Å, and its bond to Al, of 1.69 Å, lengthens by 0.12 Å.", "At a charge of 0 the defect can capture an electron from the conduction-band bottom, which frees 3.44 eV. The atoms then move, by 1.8 amu^½ Å in mass-weighted distance, and give 1.18 eV to phonons, so the emission peaks at 2.26 eV. Of that relaxation, 0.36 eV is the correction for the cell's size, mostly for the ions' polarisation beyond it. The motion and its forces are only those within the cell. By the forces that set off that motion, the phonons' mean energy is 85 meV, and so the Huang–Rhys factor is 14. That makes the band 0.74 eV wide at half its height in the cold, and 0.77 eV at 300 K. The two states' parabolas cross 1.1 eV up, which is the classical barrier to capture without light. Any error in HSE06's gap passes into these energies. Stiff modes rule the phonons' mean energy, so the Huang–Rhys factor is a lower bound. The electron is taken from its band's edge, though by this method it first traps itself in this crystal, by 0.63 eV, which would lower the zero-phonon line by as much. In our tests in GaN, this method's emission peaks were 0.15 to 0.9 eV too low.", "These further numbers aren't settled. A state at a charge of +1 isn't counted, since this method can't put a further, loosely held hole on the same footing as the trapped first one. If it is counted, then by r²SCAN's own states, at +3, +1, 0 and −1, without the trapped one, (+1/0) lies 0.75 eV above the valence-band top.", "By this method a hole also traps itself in the perfect crystal, by 0.84 eV, so no more than the rest of its depth binds it to the defect.", "O₂ is taken as no richer than at 1000 K and 1 bar, and all else is at 0 K. With the Fermi level less than 1.87 eV below the conduction-band bottom its energy is below zero, so it would form until it had pushed the Fermi level back.", "Only the nearest neighbours are listed, so longer bonds may be left out. HSE06 often makes so wide a gap too narrow, by a few tenths of an eV or, in the widest, by over 2 eV, so levels may lie further from one edge or both than is given, and one just inside the true gap may be missed. The edges' error also passes into the formation energies of charged states, and of those with a shallow or localised carrier."]}, "run_times": {"this_property": ["Our DFT code, r²SCAN single point (18 atoms, 50 k-points): 6 s on 4 vCPUs (Intel Xeon).", "Our DFT code, HSE06 single point with band energies (18 atoms, 36 k-points, bands at 1 k-point): 31 s on 16 vCPUs (Intel Xeon).", "Our DFT code, r²SCAN single point with band energies (18 atoms, 72 k-points, bands at 4 k-points): 9 s on 4 vCPUs (Intel Xeon).", "Our DFT code, r²SCAN DFPT Γ-point phonons, permittivity and Born charges with their ground state (18 atoms, 50 k-points, 72-point k-mesh for the field's response in a reduced basis): 7.9 min on 16 vCPUs (Intel Xeon).", "pydefect, finite-size charge corrections, 22 runs: 2 to 4 s each on 4 vCPUs, summing to 57 s.", "Its runs, timed or not, include those on the perfect crystal, and any on an element, but not those behind its hull of competing phases."]}}